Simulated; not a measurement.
{"formula": "RbTlSbF5", "space_group": "Cmcm", "property": "orbital make-up of the electronic states", "method": {"name": "r²SCAN, with Löwdin's projections of the states", "program": "our DFT code", "known_error": "In our tests on 61 crystals, our DFT code and VASP agreed within 0.05 eV on a centre and 1 point on a share nine times in ten, but another choice of orbitals often changes a share by 10 to 60% of itself, and typically moves a centre by 0.1 eV, or by 0.3 for an early metal's d and 0.7 for a metal's p."}, "notes": ["Our DFT code projects the states on free atoms' orbitals, made orthogonal by Löwdin's method, and our own script averages over energy, so counts and shares are approximate.", "A shell's centre is the mean energy of the middle 80% of its filled states, over all its element's atoms, and its marks are the means around their 10% and 90% points. Its count includes its share of the bonds, so a formally empty shell has one too.", "What a shell has below the lowest energy that is counted, as in the 2s bands of N, O and F, is left out, so its count can be short.", "Energies are from the valence-band top, and states are counted down to −12 eV, or −17 for Rb 4p, Tl 6s and Sb 5s. A shell may have gaps between its marks, so its centre is a mean and needn't be a level. Weight in a distant band can pull a mark far out, and the centre too.", "The shares of the highest filled and the lowest empty state are means over any states that are degenerate with them. Those within 0.3 eV can differ, since a flatter band nearby can outweigh that state.", "The rest of the states lies in shells that aren't named, such as most elements' outer s, or in no orbital, as between the atoms. Most metals' empty p shells aren't projected on, so their neighbours' counts and shares take in part of that weight.", "These states are calculated without spin–orbit coupling, which would split Rb 4p, Sb 5p and Tl 6p.", "The remaining notes are on the crystal's structure and ground state.", "Without spin–orbit coupling, the gap in r²SCAN of a halide of Tl or Pb is typically about 10% too narrow.", "With spin–orbit coupling a gap in r²SCAN is usually too narrow, so it needn't be nearer the real one than the gap without."], "values": {"filled_shells": {"Rb 4p": {"electrons_per_atom": 6.0, "centre_eV": -8.92, "lower_mark_eV": -9.1, "upper_mark_eV": -8.2}, "Tl 6s": {"electrons_per_atom": 1.9, "centre_eV": -2.51, "lower_mark_eV": -4.7, "upper_mark_eV": -1.1}, "Tl 6p": {"electrons_per_atom": 0.4, "centre_eV": -3.32, "lower_mark_eV": -5.4, "upper_mark_eV": -0.8}, "Sb 5s": {"electrons_per_atom": 1.6, "centre_eV": -5.32, "lower_mark_eV": -8.7, "upper_mark_eV": -0.2}, "Sb 5p": {"electrons_per_atom": 1.3, "centre_eV": -3.77, "lower_mark_eV": -5.1, "upper_mark_eV": -0.2}, "F 2p": {"electrons_per_atom": 5.6, "centre_eV": -3.36, "lower_mark_eV": -5.2, "upper_mark_eV": -2.1}}, "shares_within_0.3_eV_of_the_valence_band_top_percent": {"F 2p": 48, "Sb 5s": 27, "Sb 5p": 16, "Tl 6s": 5, "Tl 6p": 2, "the rest": 2}, "shares_within_0.3_eV_of_the_conduction_band_bottom_percent": {"Tl 6p": 46, "Sb 5p": 25, "F 2p": 9, "Sb 5s": 2, "Tl 6s": 1, "the rest": 17}, "shares_of_the_highest_filled_state_percent": {"F 2p": 50, "Sb 5s": 21, "Tl 6s": 15, "Sb 5p": 12, "the rest": 3}, "shares_of_the_lowest_empty_state_percent": {"Tl 6p": 59, "Sb 5p": 16, "F 2p": 7, "Sb 5s": 2, "the rest": 16}}, "structure": {"cell": {"a": 6.347, "b": 13.572, "c": 6.943}, "sites": [["Rb", "4c", 0, 0.0594, 0.25], ["Tl", "4c", 0, 0.7454, 0.25], ["Sb", "4c", 0, 0.4116, 0.25], ["F", "4c", 0, 0.2672, 0.25], ["F", "16h", 0.2368, 0.3833, 0.048]], "relaxed_in": "r²SCAN", "starting_structure": "a calculated one, made by putting other elements into a structure from the Materials Project or the Crystallography Open Database and relaxing it with the learned potential PET-OMat"}, "ground_state": {"method": "r²SCAN", "program": "our DFT code", "energy_above_hull_meV_per_atom": 20, "magnetic_order": "none"}, "notes_on_the_results": {"notes": ["The highest energy at which Rb 4p holds most of the states is −8.61 eV, and the next band begins 0.30 eV above that.", "The remaining notes are on the crystal's structure and ground state.", "The crystal lies 20 meV per atom above another structure of this formula, one from our own calculations in space group Cmcm too but with its atoms arranged differently."]}, "run_times": {"this_property": ["Our DFT code, r²SCAN single point with density of states (16 atoms, 100 k-points, 800-point k-mesh for the density of states): 19 s on 16 vCPUs (AMD EPYC)."]}}